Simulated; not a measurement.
{"material": "Fm-3m ScS(100) on Fd-3m LaRu₂(100)", "family": "joints between two conductors", "design": {"substrate": "LaRu2", "film": "ScS", "fit": 1}, "method": "One abrupt interface between two stoichiometric slabs in vacuum, at 0 K, with the film strained to the substrate. Indices are on the axes of each space group's standard setting. Each crystal was relaxed beforehand in r²SCAN+rVV10 in VASP. The learned potential PET-MAD ranked its faces and endings, and with D3 chose the arrangement, and but for magnetic metals and some other magnets set the film's thinning and inner displacements and each slab's far face, which DFT holds as they are. r²SCAN+rVV10 in our DFT code (PAW, 480 eV, dipole correction) relaxed up to 6 Å on each side of the interface, and the same atoms of each slab alone, for up to three pairs of endings. The values are those of the pair with the highest work of separation less the cost of its two cuts, which is the potential's less what the bare slabs gain in DFT.", "check_against_measurements": {"summary": "The works were compared with published values for 30 pairs. The 6 pairs of solid elements, whose values rest on estimated surface energies, were 0.27 J/m² off (root mean square), but the 24 of a metal on a carbide, nitride or boride, mostly measured as liquid drops and then raised by 28% (the median by which the solid metals' calculated surface energies exceed their liquids' measured surface tensions), were 1.3 J/m² too high on average, and their differences hardly beat predicting none (1.15 against 1.26 J/m²). The work functions of 41 faces, nearly all of elements, were 0.31 eV off, and 0.11 eV too low on average. Works between other compounds, and the distance, are unchecked. About a fifth of the library was added after this comparison: most of its magnets, ordered alloys and semimetals, every crystal of over 24 atoms, and those with Pr, Nd or a noble gas.", "properties": {"work of separation": {"bar": "missed, with an error in a change of 1.18 J/m², against a bar of 0.45 and 1.44 for predicting no change", "least_change_taken_as_resolved": "1.45 J/m²"}, "contact potential": {"bar": "missed, with an error in a change of 0.41 eV, against a bar of 0.30 and 0.82 for predicting no change", "least_change_taken_as_resolved": "0.45 eV"}}}, "warnings": ["Nothing tests how far the two crystals would react in time, or whether this interface could be grown. Other faces, endings or oxygen contents can give very different values."], "substrate": {"formula": "LaRu2", "space_group": "Fd-3m", "lattice_lengths_A": [7.657, 7.657, 7.657], "face": "(100)", "cells_in_the_ending": 1, "outer_planes_before_relaxing": "Ru₂, La at 1.0 Å, Ru₂ at 1.9 Å, La at 2.9 Å", "on_the_relaxed_bare_face": "each element's outermost atom lies at a depth of 0.0 Å for La and 0.1 Å for Ru", "bare_work_function_eV": 3.7}, "film": {"formula": "ScS", "space_group": "Fm-3m", "lattice_lengths_A": [5.205, 5.205, 5.205], "face": "(100)", "cells_in_the_ending": 1, "outer_planes_before_relaxing": "ScS, ScS at 2.6 Å", "on_the_relaxed_bare_face": "each element's outermost atom lies at a depth of 0.0 Å for S and 0.3 Å for Sc", "note": "The lattice lengths are the unstrained crystal's, and the bare levels the strained film's.", "bare_work_function_eV": 2.68}, "fit": "2 cells of ScS(100) on 1 of LaRu₂(100), with [010] along [011], in 29.3 Å² and 41 atoms; the film is strained by +4.0% and +4.0% in the plane and −1.1% along its normal", "values": {"work_of_separation_J_per_m2": 2.13, "shortest_distance_across_A": 2.45, "contact_potential_eV": -1.01}, "standard_errors": {}, "definitions": {"work_of_separation_J_per_m2": "The energy to part the interface into two relaxed slabs, with the film still strained.", "shortest_distance_across_A": "The shortest distance between an atom of the substrate and one of the film.", "contact_potential_eV": "The film's work function less the substrate's, on the bare faces that join."}, "search": ["the learned potential PET-MAD, with D3's dispersion, relaxed 30 placings of 3 pairs of endings, and has a work of separation of 2.30 J/m² for this one", "LaRu₂ ends, before relaxing and in one cell of its face, in Ru₂, La at 1.0 Å, Ru₂ at 1.9 Å, La at 2.9 Å", "ScS ends, before relaxing and in one cell of its face, in ScS, ScS at 2.6 Å"], "other_endings": ["in the same DFT with LaRu₂ ending in Ru, La at 1.0 Å, Ru₂ at 1.9 Å, La at 2.9 Å (the cut goes through a plane of Ru₂, and leaves it partly filled, with Ru), which ranks 0.31 J/m² behind: contact potential −0.49 eV and work of separation 1.96 J/m², with a bare work function of 3.17 eV for LaRu₂ and S–Ru nearest across (its joined cell's furthest atom, of Ru, moved 0.69 Å)", "in the same DFT with LaRu₂ ending in La, Ru₂ at 1.0 Å, La at 1.9 Å, Ru₂ at 2.9 Å, which ranks 0.83 J/m² behind: contact potential +0.06 eV and work of separation 1.24 J/m², with a bare work function of 2.63 eV for LaRu₂ and S–Ru nearest across (its joined cell's furthest atom, of La, moved 0.65 Å)"], "bonding": "shortest distance across 2.45 Å (S–Ru, the film's atom first); contacts within 1.17 times their covalent radii and 0.7 Å of both atoms' shortest: S–Ru 13.6 per nm² at 2.45–2.73 Å, Sc–Ru 17.1 per nm² at 2.68–3.39 Å, S–La 3.4 per nm² at 2.98 Å", "structure": {"cell_A": [[5.415, 0.0, 0.0], [0.0, 5.415, 0.0], [0.0, 0.0, 38.4]], "symbols": "La Ru Ru La Ru Ru La Ru Ru La Ru Ru La Ru Ru La Ru Ru La Ru Ru Sc S Sc S Sc S Sc S Sc S Sc S Sc S Sc S Sc S Sc S", "substrate_atoms": 21, "positions_from_the_learned_potential_A": [[2.69, 5.4, 6.96], [5.4, 3.93, 7.99], [0.0, 1.44, 7.98], [2.71, 2.7, 8.88], [4.02, 5.4, 9.67], [1.4, 5.41, 9.67], [5.41, 2.7, 10.78], [2.7, 1.3, 11.71], [2.71, 4.08, 11.71], [0.0, 0.0, 12.61], [1.35, 2.71, 13.56], [4.06, 2.71, 13.56], [2.69, 0.01, 14.6], [5.38, 4.09, 15.4], [5.39, 1.29, 15.4], [2.7, 2.71, 16.4], [4.27, 5.41, 17.54], [1.31, 5.41, 17.56], [0.0, 2.7, 18.3], [2.71, 1.33, 19.25], [2.72, 4.05, 19.25], [1.63, 2.7, 31.18], [1.63, 5.41, 31.44], [1.63, 5.41, 28.8], [1.63, 2.7, 28.73], [1.63, 2.7, 26.21], [1.63, 5.41, 26.21], [1.64, 5.4, 23.6], [1.62, 2.69, 23.72], [1.55, 2.7, 21.26], [1.6, 5.4, 20.99], [4.34, 5.41, 31.18], [4.34, 2.7, 31.44], [4.34, 2.7, 28.8], [4.33, 5.4, 28.73], [4.34, 5.41, 26.21], [4.34, 2.7, 26.21], [4.32, 2.7, 23.63], [4.33, 5.4, 23.58], [4.39, 5.41, 20.9], [4.28, 2.7, 21.03]], "relaxed_positions_A": [[2.69, 5.4, 6.96], [5.4, 3.93, 7.99], [0.0, 1.44, 7.98], [2.71, 2.7, 8.88], [4.02, 5.4, 9.67], [1.4, 5.41, 9.67], [5.41, 2.7, 10.78], [2.7, 1.3, 11.71], [2.71, 4.08, 11.71], [0.0, 0.0, 12.61], [1.35, 2.71, 13.56], [4.06, 2.71, 13.56], [2.67, -0.0, 14.6], [5.37, 4.09, 15.44], [5.37, 1.3, 15.44], [2.71, 2.7, 16.36], [4.25, 5.4, 17.54], [1.32, 5.4, 17.56], [0.04, 2.69, 18.29], [2.75, 1.33, 19.29], [2.75, 4.04, 19.29], [1.65, 2.7, 31.23], [1.65, 5.4, 31.49], [1.66, 5.4, 28.85], [1.65, 2.69, 28.78], [1.65, 2.7, 26.26], [1.65, 5.41, 26.26], [1.67, 5.41, 23.62], [1.65, 2.7, 23.76], [1.59, 2.7, 21.3], [1.65, 5.4, 21.02], [4.36, 5.4, 31.23], [4.36, 2.7, 31.49], [4.36, 2.7, 28.85], [4.36, 5.4, 28.78], [4.36, 5.41, 26.26], [4.36, 2.7, 26.26], [4.34, 2.7, 23.66], [4.36, 5.41, 23.62], [4.44, 5.41, 20.92], [4.33, 2.7, 21.05]], "largest_force_eV_per_A": 0.02}, "run_times": ["structure search with the learned potential PET-MAD and D3 (41 atoms): 126 s on 16 vCPUs (Intel Xeon).", "r²SCAN+rVV10 relaxation of a slab in our DFT code, 7 runs (20 to 41 atoms): 31 to 122 s each on 16 vCPUs (AMD EPYC, Intel Xeon).", "r²SCAN+rVV10 single point of a slab in our DFT code, 7 runs (20 to 41 atoms): 11 to 107 s each on 16 vCPUs (AMD EPYC, Intel Xeon)."]}